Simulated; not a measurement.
{"formula": "CuPuBr6", "space_group": "C2/m", "property": "magnetic ground state among collinear orders", "method": {"name": "r²SCAN+U+rVV10 (U = 3 eV on Cu)", "program": "dft", "known_error": "It can choose the wrong order, or give one to a crystal that really has none, and on three antiferromagnets of divalent Cu in our tests, r²SCAN with a U made the strongest coupling 1.3 to 1.9 times the measured one."}, "notes": ["The moments are spins alone, and a site's is that within a sphere whose radius is about 0.4 of its atom's shortest bond.", "A label such as Br1 counts that element's sites, in the structure's order.", "The values with spin–orbit coupling rest on a further run, with no atom moved and the spins started along c. All the others leave it out. A small change in an actinide's spin doesn't show that the coupling matters little.", "A partly filled 5f shell has several states in r²SCAN, and a calculation can end in one that is up to 0.1 eV per atom above the lowest, with another gap and another ranking of the magnetic orders.", "The moments on plutonium are the spins alone, without the orbital moment, which opposes the spin and is usually as large or larger. The real moments on plutonium, and their order, may be quite different, or they may vanish. With five 5f electrons plutonium's real moment is about 1 μB at most, and with six it is zero, so a larger spin here doesn't mean a larger real moment.", "r²SCAN puts the filled 5f levels of plutonium too high and the empty ones too low, so the real gap may be much wider than r²SCAN's, as it was by 1.5 to 2 eV in our tests of three dioxides.", "With spin–orbit coupling a gap in r²SCAN+U+rVV10 is usually too narrow, so it needn't be nearer the real one than the gap without."], "caution": "Some of these results are doubtful; see the notes after them.", "values": {"magnetic_order": "ferrimagnetic", "kind_of_order_is_decided_in_this_method": true, "net_moment_μB_per_formula_unit": 3.0, "magnetisation_T": 0.14, "site_moments_μB": {"Cu": -0.47, "Pu": 4.06, "Br1": -0.08, "Br2": -0.12}, "with_spin_orbit": {"sizes_of_spin_moments_μB": {"Cu": 0.47, "Pu": 3.86}, "net_spin_moment_μB_per_formula_unit": 2.89}, "without_it_on_the_same_k_points": {"sizes_of_spin_moments_μB": {"Cu": 0.47, "Pu": 4.06}, "net_spin_moment_μB_per_formula_unit": 3.0}, "list_of_orders": [{"order": "the ground state's order (spins opposed in all of the Cu–Pu pairs at 3.85 Å, all at 5.66 Å, all at 6.55 Å and none of the Cu–Cu pairs at 6.55 Å)", "energy_meV_per_magnetic_atom": 0}, {"order": "spins opposed in all of the Cu–Pu pairs at 3.85 Å, all at 5.66 Å, none at 6.55 Å and all of the Cu–Cu pairs at 6.55 Å", "energy_meV_per_magnetic_atom": 3.2}, {"order": "spins opposed in all of the Cu–Pu pairs at 3.85 Å, none at 5.66 Å, half at 6.55 Å and half of the Cu–Cu pairs at 6.55 Å", "energy_meV_per_magnetic_atom": 7.9}]}, "structure": {"cell": {"a": 6.847, "b": 11.164, "c": 6.84, "beta": 111.47}, "sites": [["Cu", "2a", 0, 0, 0], ["Pu", "2d", 0, 0.5, 0.5], ["Br", "4i", 0.2673, 0, 0.7419], ["Br", "8j", 0.2145, 0.1596, 0.225]], "relaxed_in": "r²SCAN+U+rVV10 (U = 3 eV on Cu)", "starting_structure": "a calculated one from the Alexandria database"}, "ground_state": {"method": "r²SCAN+U+rVV10", "program": "dft", "energy_above_hull_meV_per_atom": 43}, "notes_on_the_results": {"notes": ["By their coarse meshes of k-points, the list's energies can be several meV off.", "The pairs that Br bridges at over 140° are Cu–Br–Pu at 5.66 Å (179°), all opposed.", "This is the lowest state found from 15 collinear starts. The list's distances and energies, per Pu, are from rougher runs with fewer k-points, on the structure relaxed from parallel spins. Some spins of a parallel start turned over by themselves, so there is no relaxed parallel state to compare with. The list leaves out further states, from +15.1 up.", "The electrons with a U may settle in several states, and this is the lowest that a search found in this cell."]}}